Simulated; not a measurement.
{"formula": "CaLa5Se6", "space_group": "C2/m", "property": "relaxed structure and formation energy", "method": {"name": "r²SCAN+rVV10", "program": "dft"}, "notes": ["A learned potential took the relaxation's first steps, and DFT finished it. No distortion of lower symmetry was looked for, except any that an order of spins or orbitals brings, so the crystal may be unstable against one.", "The hull is built from a list of measured and predicted phases of these elements, in the same method. Most of those were relaxed by a learned potential and then loosely by DFT, which in a few left the potential's cell as it was.", "The states at the Fermi level are averaged over about 0.1 eV.", "A label such as La1 counts that element's sites, in the structure's order.", "The formation energy is relative to fcc Ca, double hcp La and trigonal Se.", "Our list of phases has no other structure of this formula, so none was compared."], "values": {"formation_energy_eV_per_atom": -2.262, "energy_above_hull_meV_per_atom": 23, "cohesive_energy_eV_per_atom": 5.56, "band_gap_eV": 0.0, "states_at_fermi_level_per_eV_per_atom": 0.49, "unenhanced_sommerfeld_coefficient_mJ_per_K2_per_mol_of_atoms": 1.16, "density_g_per_cm3": 6.04, "volume_Å3_per_atom": 27.71, "magnetic_order": "none", "dimensions_of_bonding": 3, "is_polar": false, "nearest_neighbours_Å": {"Ca–Se": 2.95, "La–Se": 3.02}, "neighbours": {"Ca": "6 Se at 2.95 Å [CaSe₆ octahedron]", "La1": "6 Se (4 at 3.02 and 2 at 3.10 Å) [LaSe₆ octahedron]", "La2": "6 Se at 3.03 Å [LaSe₆ octahedron]", "La3": "6 Se (2 at 3.02, 2 at 3.04 and 2 at 3.08 Å) [LaSe₆ octahedron]", "Se1": "1 Ca at 2.95 Å and 5 La (2 at 3.03, 2 at 3.04 and 1 at 3.10 Å)", "Se2": "1 Ca at 2.95 Å and 5 La (2 at 3.02, 2 at 3.03 and 1 at 3.08 Å)"}, "lowest_mixture_of_other_formulas": [{"formula": "LaSe", "space_group": "Fm-3m", "share_of_atoms": 0.833, "formation_energy_eV_per_atom": -2.274, "structure_is_from": "the Materials Project"}, {"formula": "CaSe", "space_group": "Fm-3m", "share_of_atoms": 0.167, "formation_energy_eV_per_atom": -2.337, "structure_is_from": "the Materials Project"}], "energy_above_that_mixture_meV_per_atom": 23}, "structure": {"cell": {"a": 7.42, "b": 12.87, "c": 7.391, "beta": 109.59}, "sites": [["Ca", "2a", 0, 0, 0], ["La", "2d", 0, 0.5, 0.5], ["La", "4g", 0, 0.3336, 0], ["La", "4h", 0, 0.1686, 0.5], ["Se", "4i", 0.2425, 0, 0.7544], ["Se", "8j", 0.2437, 0.1624, 0.2444]], "relaxed_in": "r²SCAN+rVV10", "before_relaxation": {"source": "a calculated one from the Alexandria database", "space_group": "C2/m", "cell": {"a": 7.441, "b": 12.911, "c": 7.446, "beta": 109.5}, "sites": [["Ca", "2a", 0, 0, 0], ["La", "2d", 0, 0.5, 0.5], ["La", "4g", 0, 0.3336, 0], ["La", "4h", 0, 0.1685, 0.5], ["Se", "4i", 0.2433, 0, 0.7537], ["Se", "8j", 0.2445, 0.163, 0.2451]]}}, "notes_on_the_results": {"notes": ["Through its 6 Se, Ca shares edges with 12 La, and corners with 6 La. Through their 6 Se, La1 and La3 each share edges with 2 Ca and 10 La, and corners with 2 Ca and 4 La (La–Se–La 177°). Through its 6 Se, La2 shares edges with 3 Ca and 9 La, and corners with 6 La (La–Se–La 177°).", "No lower state came from starting with parallel or opposed spins."], "on_the_method": {"known_error": "On compounds with a large volume per atom in our tests, it missed measured formation enthalpies by 0.06 eV per atom and volumes by 1.7% on average. Its competing phases and elements may have used any of our builds. Put on one zero, their energies agreed within 0.13 meV per atom in nine of ten, but about one magnetic run in fifty ended in another state."}}, "run_times": {"relaxation_and_ground_state": ["The learned potential PET-MAD, first guess at the structure, which DFT may not use (12 atoms): 11 s on 4 vCPUs (Intel Xeon).", "r²SCAN+rVV10 single point (12 atoms, 3×3×3 k-mesh, spin-polarised): 19 s on 4 vCPUs (AMD EPYC).", "r²SCAN+rVV10 single point, 10 runs (12 atoms): from 6 s to 19 s (both of those: 96 k-points, spin-polarised, light settings) on 16 vCPUs (AMD EPYC), summing to 2.1 min.", "r²SCAN+rVV10 relaxation (12 atoms, 5×5×5 k-mesh, 4 steps): 15 s on 16 vCPUs (AMD EPYC).", "r²SCAN+rVV10 single point with band energies (12 atoms, 135 k-points, bands at 211 k-points): 23 s on 16 vCPUs (AMD EPYC).", "Together these used 46 vCPU-minutes."]}}